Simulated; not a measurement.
{"material": "HfO2, as a (001) film at +3% biaxial strain", "series": ["Fluorite oxides, in a cell of 32 formula units, as a (001) film at +3% strain: the host changes", "HfO2, in a cell of 32 formula units, as a (001) film: the strain changes", "HfO2, in a cell of 32 formula units, as a film at +3% strain: the film's plane changes"], "method": "Plane-wave PAW DFT in our DFT code, with static nuclei, in a neutral periodic cell of 32 formula units, Hf32O64. Structures were searched with the learned potential PET-MAD, which also proposed the steps, and relaxed on r²SCAN+rVV10's forces at the k-point (¼, ¼, ¼). Values in r²SCAN, PBEsol and LDA are each relaxed again in that functional, on its own lattice, and HSE06's are single points on the r²SCAN+rVV10 structures. Energies, gaps and charges are taken on four k-points that include Γ, after a search for lower electronic states, which also tries spin in the main method, and in the others if the gap is narrow. A gap is between the last filled and the first empty level there, a defect's included. The smooth cutoff is centred at 570 eV, or 510 eV in HSE06. The film is a bulk cell with no surfaces, whose plane is held at this strain from the same composition's stress-free polar phase (positive is tensile). It can stretch and shear out of that plane. The polar phase's long axis is a, its polar and spacer layers alternate along b, and its polar axis is c. Space groups are those of the pure oxides. The starting state was tested for a plateau by relaxing its atoms further, towards 0.001 eV/Å, and then its cell if they moved, and any fall of over 0.5 meV per formula unit was kept. The reversed states and any minimum on a route weren't tested so. The RPA (with screening to 400 eV) is a single point on r²SCAN's orbitals, with the r²SCAN+rVV10 structures folded back to their small cells (4×4×4 k-points for 12 atoms). VASP 6.6.1 repeated the r²SCAN+rVV10 points at (¼, ¼, ¼) and 600 eV. Coordinations are Hoppe's effective ones, with their weighted bond lengths. Uniform reversal is a climbing elastic band on which the rows of anions along c are held in step, as is the ions' net shift along a and b. The atoms are otherwise free. A barrier is its top over the starting state. That top wasn't tested for a second unstable direction, so a lower way may lie beside it. The polarisation is half the charge that a reversal moves along c, by Berry phases. Those phases, and the images' and the reversed state's energies, are at (¼, ¼, ¼). The steepest slope is the field along c at which the band's own path would run downhill throughout. Nothing is relaxed in a field, so it only estimates the intrinsic coercive field. Real films switch by nuclei and moving walls, at lower fields. The free path holds no atoms, and its barrier depends on the cell's size. It was searched with PET-MAD, on which its way between the saddles rests. The other methods have only the saddle that is highest in the main one.", "known_errors": ["The checks against measurements give mean differences, for r²SCAN+rVV10 unless another method is named. Our marks were set beforehand. A value's is in brackets, and changes between compositions or stresses have to be within 50% of their size, with 80% going the right way.", "The polarisation by the tetragonal route, against spontaneous ones inferred from Y-doped HfO2 films: 12% off on 3 values (mark 20%). This met our marks.", "That polarisation, against √3 times the remanent one of (111) HfO2 films with Ce, Y or Zr: 2.1 times as large on 5 values (mark 20%); the changes are 46% off; 2 of 2 go the right way. This missed our marks. A remanent value counts only the part of a film that is polar and switches.", "The steepest slope of a uniform reversal's energy against its polarisation, on the route where it's least, against the coercive fields along c of (111) HfO2 films with Ce, Y or Zr: 7.7 times as large on 5 values (mark 50%). This missed our marks. Films switch by nuclei and moving walls.", "Barriers have no measured values. Other dopants weren't checked, nor the effects of vacancies or strain.", "VASP's r²SCAN+rVV10 differs by 4% on 22 barriers (of 74 meV per formula unit on average).", "In undoped crystals, on 24 barriers (of 106 meV per formula unit on average), the differences from the RPA are 5% for r²SCAN+rVV10, 7% for r²SCAN, 5% for PBEsol, 9% for LDA and 12% for HSE06.", "The free path is searched twice, the second time harder, and the lower sound one is kept. ", "Our DFT code warns that the Berry phases' mesh is coarse, but 2×2×4 k-points changed 15 polarisations by 0.3% at most.", "Another quasi-random arrangement of the dopants changed 48 uniform barriers by 11% on average, and 37 meV per formula unit at most."], "doubts": ["Some of these results are doubtful; see the notes after them."], "starting_state": {"r²SCAN+rVV10": {"a_b_c_A": [5.388, 5.169, 4.965], "volume_per_cation_site_A3": 34.57, "by_element": {"Hf": {"coordination": 6.5, "bond_A": 2.146, "bader_charge_e": 2.74}, "O": {"coordination": 3.3, "bond_A": 2.147, "bader_charge_e": -1.37}}, "mean_anion_shifts_from_fluorite_A": {"tetragonal_along_a": 0.393, "polar_along_c": 0.247, "antipolar_along_c": 0.265}, "mean_stress_in_the_plane_GPa": 12.2}, "gap_eV": {"r²SCAN+rVV10": 5.01, "HSE06": 6.18}}, "uniform_reversal": {"by the tetragonal structure": {"motion": "The threefold oxygens go back through their fluorite sites, and the same layers end polar.", "barrier_meV_per_formula_unit": null, "polarisation_uC_per_cm2": {"r²SCAN+rVV10": 41.3, "r²SCAN": 38.0, "PBEsol": 42.1, "LDA": 46.7}, "reversed_state's_energy_meV_per_formula_unit": {"r²SCAN+rVV10": 0.0, "r²SCAN": 0.0, "PBEsol": 0.0, "LDA": 0.0}, "no_field": "The r²SCAN+rVV10 band left this route.", "r²SCAN+rVV10": {"tetragonal_minimum": "none, so the band may pass by other structures", "note": "A structure on the way lies below both polar states, so they're only metastable against it.", "anions'_mean_travel_against_the_cations_A": 0.493, "effective_charge_of_an_anion_over_that_travel_e": -1.81, "images": {"charge_switched_uC_per_cm2": [0.0, 7.6, 18.7, 32.2, 42.0, 41.4, 41.4, 41.4, 40.8, 50.7, 63.1, 76.7, 82.7], "energy_meV_per_formula_unit": [0.0, 9.3, 5.1, -51.7, -73.9, 4.6, 46.0, 6.9, -79.1, -50.6, 3.5, 7.3, 0.0], "largest_force_left_eV_per_A": 0.08}}, "top": {"r²SCAN+rVV10": {"a_b_c_A": [5.388, 5.169, 5.092], "angles_deg": [90.0, 98.8, 90.0], "volume_per_cation_site_A3": 35.04, "by_element": {"Hf": {"coordination": 5.7, "bond_A": 2.091, "bader_charge_e": 2.72}, "O": {"coordination": 2.9, "bond_A": 2.091, "bader_charge_e": -1.36}}, "mean_anion_shifts_from_fluorite_A": {"tetragonal_along_a": 0.4, "polar_along_c": 0.0, "antipolar_along_c": 0.0}, "mean_stress_in_the_plane_GPa": 3.1}, "gap_eV": {"r²SCAN+rVV10": 5.4, "HSE06": 6.58}}}, "with the layers changing roles": {"motion": "The spacer layers turn polar as the polar ones turn into spacers. Halfway is the Pbcn structure, or the tetragonal one where the antipolar shift vanishes.", "HSE06_along_the_band": {"about": "The r²SCAN+rVV10 top is image 6, where the start is 0. HSE06 was run on each inner image whose r²SCAN+rVV10 energy over the start is positive and exceeds 80% of HSE06's at that top, and its highest counts as its top. Its own path wasn't relaxed.", "energy_by_image_meV_per_formula_unit": {"2": 11.0, "3": 19.4, "4": 22.8, "5": 24.0, "7": 23.9, "8": 23.3, "9": 19.5, "10": 11.1}}, "another_way": "In r²SCAN+rVV10 this band keeps an antipolar shift halfway, as the Pbcn structure does. A second band to the same state, begun by the tetragonal structure, didn't settle on a saddle. Its highest image lies at 81.2 meV per formula unit.", "polarisation_uC_per_cm2": {"r²SCAN+rVV10": 41.3, "r²SCAN": 38.0, "PBEsol": 42.1, "LDA": 46.7}, "reversed_state's_energy_meV_per_formula_unit": {"r²SCAN+rVV10": 0.0, "r²SCAN": 0.0, "PBEsol": 0.0, "LDA": 0.0}, "no_field": "In r²SCAN and LDA the band takes another way, or is too irregular for one.", "antipolar_shift_near_halfway_A": {"r²SCAN+rVV10": 0.28, "r²SCAN": 0.33, "PBEsol": 0.28, "LDA": 0.31}, "r²SCAN+rVV10": {"anions'_mean_travel_against_the_cations_A": 0.493, "effective_charge_of_an_anion_over_that_travel_e": -1.81, "images": {"charge_switched_uC_per_cm2": [0.0, 8.6, 17.5, 25.7, 32.3, 37.4, 41.5, 45.6, 50.5, 57.3, 65.2, 74.1, 82.6], "energy_meV_per_formula_unit": [0.0, 8.0, 25.0, 40.0, 48.2, 51.3, 52.0, 51.2, 48.0, 39.5, 25.0, 8.2, 0.0], "largest_force_left_eV_per_A": 0.03}}, "top": {"r²SCAN+rVV10": {"a_b_c_A": [5.388, 5.169, 5.079], "volume_per_cation_site_A3": 35.36, "by_element": {"Hf": {"coordination": 5.8, "bond_A": 2.09, "bader_charge_e": 2.74}, "O": {"coordination": 2.9, "bond_A": 2.09, "bader_charge_e": -1.37}}, "mean_anion_shifts_from_fluorite_A": {"tetragonal_along_a": 0.456, "polar_along_c": -0.001, "antipolar_along_c": 0.283}, "mean_stress_in_the_plane_GPa": 2.9}, "gap_eV": {"r²SCAN+rVV10": 5.61, "HSE06": 6.8}}}, "across the cation planes": {"motion": "The threefold oxygens go on through a plane of cations, by the Pbcm structure. That moves charge the opposite way to the other two routes.", "barrier_meV_per_formula_unit": {"r²SCAN+rVV10": 172.9, "r²SCAN": 198.8, "PBEsol": 173.5, "LDA": 154.5, "HSE06": 215.5, "r²SCAN+rVV10 in VASP": 171.8, "RPA@r²SCAN": 172.9}, "polarisation_uC_per_cm2": {"r²SCAN+rVV10": 73.7, "r²SCAN": 76.4, "PBEsol": 73.0, "LDA": 70.4}, "reversed_state's_energy_meV_per_formula_unit": {"r²SCAN+rVV10": 0.0, "r²SCAN": 0.0, "PBEsol": 0.0, "LDA": 0.0}, "r²SCAN+rVV10": {"anions'_mean_travel_against_the_cations_A": 0.748, "effective_charge_of_an_anion_over_that_travel_e": -2.13, "images": {"charge_switched_uC_per_cm2": [0.0, 8.8, 19.4, 34.3, 53.3, 73.7, 94.1, 113.1, 128.0, 138.7, 147.4], "energy_meV_per_formula_unit": [0.0, 9.7, 41.0, 93.1, 149.1, 172.8, 149.0, 92.8, 40.7, 9.6, 0.0], "largest_force_left_eV_per_A": 0.05}}, "top": {"r²SCAN+rVV10": {"a_b_c_A": [5.388, 5.169, 4.758], "volume_per_cation_site_A3": 33.13, "by_element": {"Hf": {"coordination": 6.5, "bond_A": 2.16, "bader_charge_e": 2.73}, "O": {"coordination": 3.2, "bond_A": 2.152, "bader_charge_e": -1.36}}, "mean_anion_shifts_from_fluorite_A": {"tetragonal_along_a": 0.374, "polar_along_c": 0.595, "antipolar_along_c": 0.595}, "mean_stress_in_the_plane_GPa": 14.2}, "gap_eV": {"r²SCAN+rVV10": 4.2, "HSE06": 5.38}}}}, "easiest_uniform_route": {"r²SCAN+rVV10": "with the layers changing roles", "PBEsol": "with the layers changing roles", "HSE06": "with the layers changing roles", "r²SCAN+rVV10 in VASP": "with the layers changing roles", "RPA@r²SCAN": "with the layers changing roles"}, "lowest_free_path_found": {"search": "PET-MAD relaxed 14 paths, towards 3 reversed states. The one that was kept, by its r²SCAN+rVV10 top, began as the route by the tetragonal structure, taken as a moving front. It has 2 high summits in PET-MAD, of which r²SCAN+rVV10 refined 2.", "barrier_meV_per_formula_unit": {"r²SCAN+rVV10": 10.3, "r²SCAN": 2.5, "PBEsol": 8.4, "LDA": 21.6, "HSE06": 0.4, "r²SCAN+rVV10 in VASP": 11.5}, "note": "Its rows of oxygen are in step at its top, as at a saddle of uniform reversal, though a single atom can lead the motion there. That top is lower than the bands above found.", "PET-MAD": {"deepest_well_on_the_way_under_both_polar_states_meV_per_formula_unit": 121}, "r²SCAN+rVV10": {"barrier_eV_per_cell": 0.33, "rows_of_oxygen_at_the_top": {"under a fifth of the way": 0, "on their way": 0, "over four fifths of the way": 8}}, "top": {"r²SCAN+rVV10": {"a_b_c_A": [5.388, 5.169, 5.012], "angles_deg": [90.0, 92.8, 90.0], "volume_per_cation_site_A3": 34.85, "by_element": {"Hf": {"coordination": 6.2, "bond_A": 2.12, "bader_charge_e": 2.74}, "O": {"coordination": 3.1, "bond_A": 2.122, "bader_charge_e": -1.37}}, "mean_anion_shifts_from_fluorite_A": {"tetragonal_along_a": 0.418, "polar_along_c": -0.182, "antipolar_along_c": -0.263}, "mean_stress_in_the_plane_GPa": 8.1}, "gap_eV": {"r²SCAN+rVV10": 5.03, "HSE06": 6.21}}}, "changes": {"from": "HfO2, as a (001) film at 0% biaxial strain", "the barrier to uniform reversal across the cation planes, in meV per formula unit": {"r²SCAN+rVV10": 3.0, "r²SCAN": 14.5, "PBEsol": 0.9, "LDA": -14.2, "HSE06": 13.5, "RPA@r²SCAN": -8.6, "methods_agree_on_the_sign": "no"}, "the barrier on the lowest free path found, in meV per formula unit": {"r²SCAN+rVV10": -27.9, "r²SCAN": -36.0, "PBEsol": -26.4, "LDA": -15.4, "HSE06": -40.3, "methods_agree_on_the_sign": "yes", "note": "The two paths lead to different reversed states, by different routes, which the methods can rank differently. The two paths differ in kind, as only one has its rows in step at its top."}, "the polarisation that reverses by the tetragonal structure, in μC/cm²": {"r²SCAN+rVV10": -12.7, "r²SCAN": -14.1, "PBEsol": -12.3, "LDA": -10.1, "methods_agree_on_the_sign": "yes"}, "the polarisation that reverses across the cation planes, in μC/cm²": {"r²SCAN+rVV10": 5.6, "r²SCAN": 7.1, "PBEsol": 5.3, "LDA": 3.0, "methods_agree_on_the_sign": "yes"}}, "r²SCAN+rVV10_structure_at_the_top_with_the_layers_changing_roles": {"cell_A": [[10.776, 0.0, 0.0], [0.0, 10.338, 0.0], [-0.002, -0.004, 10.158]], "fractional_positions": {"Hf": "0.0209 0.0000 0.0166; 0.0209 0.0000 0.5166; 0.9792 0.2501 0.2666; 0.9792 0.2501 0.7666; 0.0209 0.5000 0.0166; 0.0209 0.5000 0.5166; 0.9792 0.7501 0.2666; 0.9792 0.7501 0.7666; 0.2291 0.0000 0.2666; 0.2291 0.0000 0.7666; 0.2708 0.2500 0.0166; 0.2708 0.2500 0.5166; 0.2291 0.5000 0.2666; 0.2291 0.5000 0.7666; 0.2708 0.7500 0.0166; 0.2708 0.7500 0.5166; 0.5209 0.0000 0.0166; 0.5209 0.0000 0.5166; 0.4792 0.2501 0.2666; 0.4792 0.2501 0.7666; 0.5209 0.5000 0.0166; 0.5209 0.5000 0.5166; 0.4792 0.7501 0.2666; 0.4792 0.7501 0.7666; 0.7291 0.0000 0.2666; 0.7291 0.0000 0.7666; 0.7708 0.2500 0.0166; 0.7708 0.2500 0.5166; 0.7291 0.5000 0.2666; 0.7291 0.5000 0.7666; 0.7708 0.7500 0.0166; 0.7708 0.7500 0.5166", "O": "0.1674 0.1148 0.1137; 0.0827 0.1148 0.3637; 0.1674 0.1148 0.6137; 0.0827 0.1148 0.8637; 0.0827 0.3851 0.1694; 0.1672 0.3851 0.4194; 0.0827 0.3851 0.6694; 0.1672 0.3851 0.9194; 0.1674 0.6148 0.1137; 0.0827 0.6148 0.3637; 0.1674 0.6148 0.6137; 0.0827 0.6148 0.8637; 0.0827 0.8851 0.1694; 0.1672 0.8851 0.4194; 0.0827 0.8851 0.6694; 0.1672 0.8851 0.9194; 0.4174 0.1353 0.1136; 0.3327 0.1352 0.3636; 0.4174 0.1353 0.6136; 0.3327 0.1352 0.8636; 0.3328 0.3649 0.1694; 0.4172 0.3649 0.4194; 0.3328 0.3649 0.6694; 0.4172 0.3649 0.9194; 0.4174 0.6353 0.1136; 0.3327 0.6352 0.3636; 0.4174 0.6353 0.6136; 0.3327 0.6352 0.8636; 0.3328 0.8649 0.1694; 0.4172 0.8650 0.4194; 0.3328 0.8649 0.6694; 0.4172 0.8649 0.9194; 0.6674 0.1148 0.1137; 0.5827 0.1148 0.3637; 0.6674 0.1148 0.6137; 0.5827 0.1148 0.8637; 0.5827 0.3851 0.1694; 0.6672 0.3851 0.4194; 0.5827 0.3851 0.6694; 0.6672 0.3851 0.9194; 0.6674 0.6148 0.1137; 0.5827 0.6148 0.3637; 0.6674 0.6148 0.6137; 0.5827 0.6148 0.8637; 0.5827 0.8851 0.1694; 0.6672 0.8851 0.4194; 0.5827 0.8851 0.6694; 0.6672 0.8851 0.9194; 0.9174 0.1353 0.1136; 0.8327 0.1352 0.3636; 0.9174 0.1353 0.6136; 0.8327 0.1352 0.8636; 0.8328 0.3649 0.1694; 0.9172 0.3649 0.4194; 0.8328 0.3649 0.6694; 0.9172 0.3649 0.9194; 0.9174 0.6353 0.1136; 0.8327 0.6352 0.3636; 0.9174 0.6353 0.6136; 0.8327 0.6352 0.8636; 0.8328 0.8649 0.1694; 0.9172 0.8650 0.4194; 0.8328 0.8649 0.6694; 0.9172 0.8649 0.9194"}}, "notes_on_the_results": {"doubts": ["In r²SCAN+rVV10 the band by the tetragonal structure falls into another phase, and has its top between two forms of that, so its top (46.4 meV per formula unit) isn't counted as this route's barrier, and nor are the other methods'.", "In r²SCAN the band with the layers changing roles settled on another way than in r²SCAN+rVV10, so its top (25.4 meV per formula unit) isn't counted as this route's barrier.", "In LDA the band with the layers changing roles settled on another way than in r²SCAN+rVV10, so its top (22.7 meV per formula unit) isn't counted as this route's barrier.", "In PET-MAD the free path passes through a structure 121 meV per formula unit below both polar states. The barrier that is given counts from the start, and the climb out of that structure is larger.", "On the free path HSE06 has only a point at the r²SCAN+rVV10 top, and is much lower there. Its own top may lie elsewhere on that path and be higher."]}, "run_times": ["tighter r²SCAN+rVV10 relaxations of the phases in our DFT code, 5 runs (96 atoms): 50 to 126 s each on 8 vCPUs (AMD EPYC, Intel Xeon).", "one route's r²SCAN+rVV10 relaxations and elastic bands in our DFT code, with starts and steps from PET-MAD, 3 runs (96 atoms): 805 to 2,295 s each on 4 vCPUs (AMD EPYC).", "a search for paths with PET-MAD, and its r²SCAN+rVV10 saddles in our DFT code (96 atoms): 826 s on 8 vCPUs (AMD EPYC).", "a search for paths with PET-MAD, and its r²SCAN+rVV10 saddles in our DFT code (96 atoms): 1,074 s on 16 vCPUs (AMD EPYC).", "r²SCAN+rVV10 single points in our DFT code, with a search for lower electronic states and Bader charges (96 atoms): 1,500 s on 8 vCPUs (AMD EPYC).", "the phases, bands and saddle relaxed again in r²SCAN, in our DFT code, with steps from PET-MAD (96 atoms): 3,119 s on 4 vCPUs (AMD EPYC).", "tighter r²SCAN relaxations of the phases in our DFT code (96 atoms): 277 s on 8 vCPUs (AMD EPYC).", "r²SCAN single points in our DFT code, with a search for lower electronic states (96 atoms): 693 s on 8 vCPUs (AMD EPYC).", "the phases, bands and saddle relaxed again in PBEsol, in our DFT code, with steps from PET-MAD (96 atoms): 2,449 s on 4 vCPUs (AMD EPYC).", "tighter PBEsol relaxations of the phases in our DFT code (96 atoms): 218 s on 8 vCPUs (AMD EPYC).", "PBEsol single points in our DFT code, with a search for lower electronic states (96 atoms): 129 s on 8 vCPUs (AMD EPYC).", "the phases, bands and saddle relaxed again in LDA, in our DFT code, with steps from PET-MAD (96 atoms): 3,706 s on 4 vCPUs (AMD EPYC).", "tighter LDA relaxations of the phases in our DFT code (96 atoms): 197 s on 8 vCPUs (AMD EPYC).", "LDA single points in our DFT code, with a search for lower electronic states (96 atoms): 71 s on 16 vCPUs (AMD EPYC).", "HSE06 single points in our DFT code, with a search for lower electronic states (96 atoms): 73 s on one H200.", "single point with r²SCAN, then the RPA, in our DFT code, 6 runs (12 atoms): 15 to 22 s each on one H200.", "r²SCAN+rVV10 single points in our DFT code, with a search for lower electronic states and Berry phases (96 atoms): 1,760 s on 8 vCPUs (AMD EPYC).", "r²SCAN single points in our DFT code, with a search for lower electronic states and Berry phases (96 atoms): 1,608 s on 8 vCPUs (AMD EPYC).", "PBEsol single points in our DFT code, with a search for lower electronic states and Berry phases (96 atoms): 605 s on 8 vCPUs (AMD EPYC).", "LDA single points in our DFT code, with a search for lower electronic states and Berry phases (96 atoms): 262 s on 16 vCPUs (AMD EPYC).", "one route's r²SCAN+rVV10 relaxations and elastic bands in our DFT code, with starts and steps from PET-MAD (96 atoms): 592 s on 8 vCPUs (AMD EPYC).", "r²SCAN+rVV10 single points in our DFT code, with a search for lower electronic states (96 atoms): 166 s on 16 vCPUs (Intel Xeon).", "HSE06 single points in our DFT code, with a search for lower electronic states (96 atoms): 91 s on one H100."]}